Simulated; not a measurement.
{"material": "amorphous Ge₂₉Ga₁₄Se₄₀Te₁₇", "nominal_atomic_percent": {"Ga": 14.0, "Ge": 29.0, "Se": 40.0, "Te": 17.0}, "how_its_cells_were_made": "A learned potential (a NEP) cooled 6 melts of about 100 atoms (starting temperature 1200 K) at 0.7 K/ps, under 0.3 GPa, and another, PET-MAD, annealed them. VASP, in r²SCAN+rVV10 without spin, then relaxed each glass's atoms and volume at 0 K. The melts were cooled under a load, which was chosen to bring six trial glasses near their measured densities. So fast a quench leaves more disorder than a real glass has, and the composition may really crystallise or unmix.", "cell": "Number 1 of 6. One cell's values scatter about the glass's.", "atoms_in_the_cell": {"Ga": 14, "Ge": 29, "Se": 40, "Te": 17}, "structure": {"method": "A learned potential's quench, last relaxed in r²SCAN+rVV10 by our DFT code.", "cubic_cell_side_angstrom": 14.078, "positions_angstrom": {"Ga": [[4.4, 2.5, 14.05], [10.62, 12.28, 8.97], [11.5, 7.87, 3.8], [8.27, 0.89, 3.84], [5.45, 2.03, 6.01], [10.09, 4.78, 7.65], [4.29, 5.95, 5.33], [13.55, 6.53, 1.09], [8.43, 2.25, 0.31], [11.61, 0.58, 12.72], [5.8, 8.69, 5.59], [2.79, 11.65, 1.36], [0.34, 6.48, 4.66], [10.72, 13.01, 1.94]], "Ge": [[9.51, 6.96, 13.97], [8.4, 12.35, 12.57], [6.94, 3.97, 3.05], [10.34, 3.13, 1.53], [1.93, 4.2, 2.4], [3.29, 8.56, 13.17], [0.02, 9.0, 0.96], [4.52, 11.53, 10.49], [5.35, 12.48, 5.3], [0.74, 11.66, 9.54], [1.47, 8.39, 11.55], [10.51, 4.41, 11.07], [7.4, 9.86, 12.48], [11.39, 3.88, 13.45], [3.55, 3.34, 8.8], [10.07, 8.22, 9.61], [2.34, 10.62, 6.62], [8.45, 0.18, 7.58], [6.86, 3.72, 11.04], [7.8, 7.85, 8.71], [8.42, 9.99, 2.4], [4.38, 0.01, 14.04], [11.67, 1.27, 8.91], [0.34, 0.17, 1.12], [3.34, 5.25, 11.79], [9.76, 9.85, 5.87], [13.62, 10.65, 2.82], [13.39, 3.51, 6.64], [3.1, 0.02, 7.73]], "Se": [[6.88, 1.36, 1.97], [11.69, 11.69, 3.72], [12.18, 13.57, 10.48], [11.19, 3.73, 5.81], [4.46, 6.52, 13.48], [1.12, 4.98, 0.38], [7.51, 9.66, 7.09], [11.07, 13.88, 7.08], [8.45, 5.63, 11.43], [1.19, 6.06, 11.09], [0.06, 2.86, 3.11], [4.34, 0.4, 4.59], [4.51, 10.53, 12.81], [0.67, 12.3, 7.14], [8.32, 12.52, 9.37], [4.91, 5.19, 9.95], [13.62, 2.59, 8.87], [12.14, 6.22, 13.25], [4.92, 12.57, 1.71], [4.84, 10.46, 4.16], [7.66, 2.77, 5.3], [4.16, 7.64, 6.99], [0.45, 5.58, 6.87], [2.47, 6.27, 3.56], [9.25, 0.9, 12.52], [12.37, 12.87, 0.15], [13.2, 2.32, 12.92], [2.92, 2.95, 12.21], [9.93, 7.46, 5.48], [9.23, 4.89, 2.69], [8.56, 12.22, 1.16], [4.51, 12.0, 7.49], [10.6, 1.06, 3.19], [3.85, 2.92, 2.31], [6.5, 3.7, 13.58], [12.59, 5.79, 3.2], [2.52, 9.19, 1.36], [2.07, 13.09, 13.59], [1.16, 12.41, 3.05], [3.74, 3.76, 6.19]], "Te": [[10.05, 9.06, 12.07], [2.54, 13.53, 10.32], [13.76, 9.95, 12.59], [10.81, 8.93, 1.51], [13.72, 9.06, 4.99], [6.26, 6.76, 3.87], [0.52, 1.66, 5.29], [9.46, 2.61, 9.27], [7.98, 12.68, 5.14], [6.0, 13.61, 11.98], [5.51, 1.41, 8.56], [11.7, 6.24, 9.17], [7.01, 8.49, 0.68], [11.54, 9.95, 8.25], [7.59, 5.54, 7.55], [2.47, 9.47, 9.41], [6.11, 8.58, 10.51]]}}, "density": {"method": "The volume that VASP's r²SCAN+rVV10 gave after the learned potential's quench.", "known_error": "It was about 4% under the measured density in 32 chalcogenide glasses and films.", "g_per_cm3": 5.01}, "thermal_conductivity": {"method": "Calculated by the harmonic theory of Allen and Feldman, in r²SCAN+rVV10 without spin, by our plane-wave PAW DFT code. That relaxed the cell's atoms again at its volume, to 0.003 eV/Å, and found its force constants by perturbation theory, at 420 eV and Γ. They were interpolated to 4×4×4 wavevectors, with the long-ranged forces of the Born charges. A mode's diffusivity sums its couplings to the others by the heat flux, and we gave that sum's delta function a Gaussian's standard deviation of 0.39 meV, which is four spacings of the lower half of the modes. The modes have Bose–Einstein statistics, and the structure is frozen at every temperature. Anharmonicity, the long free paths of sound waves, any electrons' heat and a film's interfaces are left out.", "known_error": "It usually reads low, and it failed its check on changes. For about 35 chalcogenide glasses and films at room temperature, it gave a median of about 0.75 of the measured value, and 0.6 to 1.15 for eight in ten. Most bulk selenides read about 0.7, as did Ge₂Sb₂Te₅, the best-measured film, while one laboratory's films and two Te-rich glasses mostly read high. It followed the changes among bulk Ge–Ga–Se glasses, but among like tellurides it did worse than assuming none. Other temperatures are unchecked, and many such glasses soften or crystallise below 600 K.", "at_300_k_w_per_m_k": 0.189, "along_x_y_and_z_at_300_k_w_per_m_k": [0.162, 0.218, 0.186], "by_temperature_w_per_m_k": {"100 K": 0.169, "150 K": 0.18, "200 K": 0.185, "250 K": 0.187, "300 K": 0.189, "400 K": 0.19, "500 K": 0.191, "600 K": 0.191}}, "dielectric_response": {"method": "Perturbation theory in r²SCAN+rVV10 by our DFT code, on one shifted k-point, with the ions' part from the harmonic modes at Γ. One soft mode can dominate that part in a cell.", "known_error": "These weren't checked against measurements, and defect levels in a quenched cell's gap can inflate them. In 99 chalcogenide cells the electronic constant was a median 6% above that of a method in VASP, and the static one 9%. In this cell, the program warned that the k-points may be too few for this response.", "electronic_dielectric_constant": 10.5, "static_dielectric_constant": 18.9, "mean_born_charges_e": {"Ga": 2.5, "Ge": 2.25, "Se": -1.87, "Te": -1.49}}, "run_times": ["r²SCAN+rVV10 relaxation, perturbation theory with a field and Allen–Feldman sums in our DFT code (100 atoms): 3,363 s on 16 vCPUs (AMD EPYC)."]}